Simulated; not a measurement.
{"material": "amorphous Al₅₂B₂₀Si₁₆Zr₁₂ oxide", "family": "silicate glasses and oxynitrides", "design": {"base": "Al", "second": "Si", "second_percent": 16, "third": "B", "third_percent": 20, "fourth": "Zr", "fourth_percent": 12, "nitrogen": 0}, "nominal_atomic_percent": {"Al": 19.7, "B": 7.58, "O": 62.12, "Si": 6.06, "Zr": 4.55}, "method": "One cell of this glass, which learned potentials quenched from the melt and DFT then relaxed. One cell's values scatter about the glass's. Springs kept the hot anions from pairing. So fast a quench leaves more disorder than a real glass has, and the composition may really crystallise or unmix. VASP then calculated the cells in r²SCAN+rVV10 at one k-point, without spin. A cell counts as relaxed if no force is over 0.15 eV/Å. A learned potential proposes how the ions follow a strain or a field, and directions in which it slides are pinned. That can leave one cell's modulus a fifth too high. The moduli are Voigt's averages, an upper bound. Neighbours are counted within 1.32 times the cation's usual distance to its three nearest anions, and their means are over the cations. The mean bond length averages each kind of bond's median. The formation energy is from the elements' crystals and molecules, whose runs had their own cutoff and k-meshes, with no correction. The electrons' responses are plain r²SCAN's. The spectrum is of independent electrons on a finer mesh, with the empty bands raised by HSE06's shift. Tauc's line is fitted where α is 30,000 to 200,000 per cm, and no gap is given where it ends well below the cells' lowest transitions. The index is at 633 nm, from ε∞ in a finite field, with that spectrum's dispersion.", "check_against_measurements": {"summary": "Against measurements on dense films and bulk glasses of oxides and oxynitrides, this method's mean error, and its root-mean-square error in a change, were: density 1% low and 5% (45 cases); Young's modulus 18% low and 21% (29 cases); index 1% high and 3% (34 cases); dielectric constant κ 3% low and 37% (76 cases); Tauc gap 13% low and 23% (31 cases, and 1 with no value). Over amorphous materials of all sorts, they were 1% high and 2% for 50 bond lengths, and 1% high and 13% for 53 coordination numbers. No formation energy or thermal conductivity was compared.", "properties": {"density": {"bar": "met", "least_change_taken_as_resolved": "12%"}, "Young's modulus": {"bar": "missed, with an error in a change of 21% (23% among films), against a bar of 11% and 64% for predicting no change", "least_change_taken_as_resolved": "26%"}, "refractive index": {"bar": "missed, with an error in a change of 4.1% among films, against a bar of 3.5% and 19% for predicting no change", "least_change_taken_as_resolved": "7%"}, "dielectric constant κ": {"bar": "missed, with an error in a change of 37% (45% among films), against a bar of 15% and 90% for predicting no change", "least_change_taken_as_resolved": "57%"}, "Tauc gap": {"bar": "missed, with an error in a change of 23%, against a bar of 9% and 39% for predicting no change", "least_change_taken_as_resolved": "26%"}, "mean bond length": {"bar": "missed, with an error in a change of 2.7% among films, against a bar of 2% and 22% for predicting no change", "least_change_taken_as_resolved": "4%"}, "mean coordination number": {"bar": "missed, with an error in a change of 13% (15% among films), against a bar of 10% and 69% for predicting no change", "least_change_taken_as_resolved": "17%"}}}, "atoms_in_the_cell": {"Al": 20, "B": 8, "O": 62, "Si": 6, "Zr": 4}, "density_g_per_cm3": 3.071, "youngs_modulus_gpa": 122.254, "mean_coordination": 4.421, "mean_bond_length_angstrom": 1.779, "formation_energy_ev_per_atom": -3.051, "static_dielectric_constant": 7.534, "refractive_index": 1.669, "tauc_gap_ev": 5.368, "bulk_modulus_gpa": 102.683, "shear_modulus_gpa": 46.964, "electronic_dielectric_constant": 2.741, "hse06_gap_between_levels_at_gamma_ev": 5.432, "failures": [], "structure_from_the_learned_potential": {"cubic_cell_side_angstrom": 10.534, "positions_angstrom": {"Al": [[5.701, 8.212, 7.882], [1.918, 0.912, 9.424], [5.14, 8.481, 1.656], [1.826, 5.796, 6.516], [0.618, 7.332, 10.006], [6.904, 7.235, 10.014], [3.693, 3.411, 1.668], [4.761, 7.022, 4.751], [8.082, 3.566, 4.417], [2.878, 0.31, 1.981], [9.451, 2.56, 1.477], [8.208, 2.744, 7.808], [0.054, 0.325, 6.952], [9.198, 5.226, 6.373], [9.263, 9.315, 5.016], [3.492, 6.294, 2.549], [0.898, 5.017, 1.486], [2.304, 8.718, 8.019], [4.699, 9.593, 6.277], [0.62, 4.421, 8.766]], "B": [[5.619, 4.526, 3.437], [10.025, 1.801, 9.405], [1.278, 9.388, 1.238], [6.773, 9.037, 3.666], [6.396, 0.537, 8.002], [9.681, 1.311, 3.555], [1.173, 2.434, 2.629], [3.547, 0.562, 4.876]], "O": [[1.205, 6.123, 4.812], [7.424, 8.147, 8.563], [4.454, 10.109, 1.58], [1.787, 9.492, 2.532], [6.567, 8.225, 0.772], [8.276, 3.683, 6.289], [8.254, 3.681, 0.927], [5.034, 0.646, 5.481], [4.518, 4.232, 8.185], [0.225, 5.049, 7.111], [9.35, 3.945, 8.934], [9.371, 1.382, 8.218], [3.32, 9.695, 5.159], [4.858, 5.68, 3.519], [0.487, 8.427, 0.802], [4.955, 2.085, 0.982], [9.168, 0.418, 4.35], [0.442, 3.38, 1.732], [4.942, 3.424, 2.969], [5.033, 3.275, 5.895], [3.238, 7.428, 3.853], [3.43, 1.628, 9.079], [8.602, 6.783, 6.751], [1.32, 10.278, 8.182], [2.424, 3.814, 6.245], [5.386, 7.935, 6.116], [7.822, 5.823, 10.072], [6.88, 4.632, 3.807], [0.797, 2.377, 9.258], [2.574, 4.905, 2.041], [0.385, 1.986, 6.281], [6.162, 0.879, 9.237], [6.831, 2.111, 4.418], [10.522, 6.098, 2.418], [7.044, 3.404, 9.067], [3.753, 0.878, 3.515], [8.984, 2.521, 3.251], [0.674, 5.514, 10.331], [5.65, 8.212, 3.436], [6.21, 9.922, 7.333], [4.002, 9.107, 7.859], [2.27, 7.633, 9.42], [10.116, 7.873, 4.268], [2.232, 5.247, 8.333], [7.654, 8.753, 4.604], [3.852, 5.768, 6.06], [9.179, 9.413, 6.888], [2.412, 2.12, 1.872], [0.566, 9.887, 5.505], [1.401, 2.964, 3.947], [6.82, 10.194, 2.883], [4.122, 4.281, 0.15], [9.314, 5.143, 4.587], [6.825, 1.645, 7.094], [2.788, 1.402, 5.643], [1.878, 7.66, 6.657], [5.332, 6.92, 9.06], [4.013, 7.125, 1.116], [1.85, 10.46, 0.435], [0.25, 1.248, 2.686], [9.54, 1.505, 0.072], [10.024, 7.732, 8.787]], "Si": [[3.997, 4.262, 6.657], [5.946, 1.973, 5.722], [8.857, 8.024, 7.74], [10.339, 6.258, 3.98], [1.664, 2.523, 5.483], [8.093, 4.28, 9.999]], "Zr": [[3.665, 5.945, 9.613], [1.637, 8.418, 4.708], [5.012, 2.605, 9.551], [5.594, 1.152, 2.653]]}}, "structure_relaxed_by_dft": {"cubic_cell_side_angstrom": 10.517, "positions_angstrom": {"Al": [[5.692, 8.203, 7.878], [1.926, 0.907, 9.409], [5.131, 8.465, 1.65], [1.811, 5.792, 6.509], [0.611, 7.316, 9.99], [6.896, 7.228, 10.009], [3.692, 3.399, 1.656], [4.748, 7.013, 4.747], [8.072, 3.56, 4.411], [2.871, 0.307, 1.978], [9.43, 2.549, 1.476], [8.195, 2.739, 7.796], [0.044, 0.335, 6.944], [9.177, 5.223, 6.362], [9.252, 9.299, 5.013], [3.48, 6.278, 2.546], [0.895, 5.003, 1.475], [2.296, 8.707, 8.011], [4.696, 9.579, 6.268], [0.624, 4.408, 8.748]], "B": [[5.612, 4.515, 3.433], [10.008, 1.792, 9.394], [1.265, 9.369, 1.236], [6.771, 9.014, 3.662], [6.4, 0.528, 8.001], [9.671, 1.302, 3.56], [1.177, 2.43, 2.62], [3.538, 0.565, 4.874]], "O": [[1.197, 6.116, 4.804], [7.414, 8.137, 8.558], [4.445, 10.09, 1.578], [1.777, 9.476, 2.536], [6.572, 8.207, 0.795], [8.256, 3.683, 6.283], [8.229, 3.667, 0.934], [5.019, 0.652, 5.492], [4.528, 4.241, 8.163], [0.216, 5.043, 7.1], [9.342, 3.926, 8.932], [9.352, 1.376, 8.202], [3.312, 9.674, 5.159], [4.848, 5.669, 3.514], [0.475, 8.406, 0.802], [4.943, 2.073, 0.964], [9.146, 0.415, 4.354], [0.44, 3.368, 1.714], [4.938, 3.414, 2.957], [5.016, 3.278, 5.864], [3.227, 7.414, 3.843], [3.433, 1.62, 9.031], [8.585, 6.783, 6.731], [1.315, 10.26, 8.171], [2.42, 3.821, 6.224], [5.382, 7.918, 6.11], [7.825, 5.821, 10.054], [6.875, 4.63, 3.805], [0.804, 2.368, 9.246], [2.568, 4.89, 2.03], [0.366, 1.991, 6.255], [6.17, 0.864, 9.241], [6.829, 2.109, 4.416], [10.508, 6.086, 2.406], [7.034, 3.403, 9.054], [3.75, 0.876, 3.512], [8.98, 2.521, 3.249], [0.671, 5.502, 10.307], [5.633, 8.201, 3.432], [6.21, 9.904, 7.321], [3.996, 9.093, 7.853], [2.268, 7.617, 9.411], [10.093, 7.865, 4.251], [2.23, 5.233, 8.32], [7.646, 8.727, 4.606], [3.843, 5.776, 6.042], [9.157, 9.412, 6.884], [2.416, 2.113, 1.859], [0.563, 9.876, 5.505], [1.41, 2.976, 3.932], [6.818, 10.178, 2.881], [4.114, 4.266, 0.141], [9.298, 5.128, 4.578], [6.805, 1.656, 7.094], [2.772, 1.401, 5.64], [1.867, 7.649, 6.655], [5.328, 6.914, 9.056], [4.005, 7.108, 1.111], [1.849, 10.439, 0.433], [0.263, 1.236, 2.698], [9.521, 1.494, 0.08], [10.019, 7.725, 8.762]], "Si": [[3.992, 4.268, 6.637], [5.936, 1.979, 5.716], [8.841, 8.022, 7.729], [10.315, 6.249, 3.966], [1.655, 2.53, 5.47], [8.083, 4.276, 9.987]], "Zr": [[3.659, 5.942, 9.601], [1.631, 8.412, 4.695], [5.014, 2.602, 9.522], [5.593, 1.144, 2.636]]}}, "run_times": ["melt and quench on the learned potential PET-MAD-S 1.6 (with VASP's single points, to correct its pressure), 6 runs (98 to 103 atoms): 6,035 to 6,492 s each on 4 vCPUs (AMD EPYC).", "r²SCAN+rVV10 relaxation in VASP, 6 runs (98 to 103 atoms): 333 to 875 s each on 16 vCPUs (AMD EPYC, Intel Xeon).", "r²SCAN response to a field in VASP, 4 runs (98 to 103 atoms): 1,239 to 1,601 s each on 16 vCPUs (AMD EPYC).", "r²SCAN+rVV10 force constants in VASP, 4 runs (98 to 103 atoms): 547 to 583 s each on 16 vCPUs (AMD EPYC, Intel Xeon).", "r²SCAN+rVV10 elastic constants in VASP, 5 runs (98 to 103 atoms): 681 to 996 s each on 16 vCPUs (AMD EPYC, Intel Xeon).", "HSE06 levels in VASP, 4 runs (98 to 103 atoms): 125 to 235 s each on 16 vCPUs (AMD EPYC, Intel Xeon).", "r²SCAN optical spectrum in VASP, 4 runs (98 to 103 atoms): 400 to 758 s each on 16 vCPUs (AMD EPYC, Intel Xeon).", "r²SCAN+rVV10 elastic constants in VASP, with no result: 612 s on 16 vCPUs (AMD EPYC)."]}